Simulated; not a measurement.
{"formula": "Ta4AlC3", "space_group": "P6_3/mmc", "property": "the elastic constants, and the bulk, shear and Young's moduli", "method": {"name": "small strains, starting from the crystal as relaxed in LDA", "program": "our DFT code", "run_in": "LDA", "as_run": ["Our DFT code strained the relaxed crystal, in LDA."], "in_general": "The cell is strained slightly along each independent direction, its atoms are relaxed, and the elastic constants are read from the stresses, in the ground state's own method and magnetic order. The moduli are Hill's means for a dense polycrystal at 0 K. They say how a perfect crystal gives at first, and nothing of when it yields or breaks. Our DFT code, VASP or ABINIT gives the forces and stresses, and our own scripts fit the constants to them. Outside our DFT code they also relax the atoms, and they correct VASP's stress for its cutoff.", "caveats": ["Two forms have this group. This is α, of the Ti₄AlN₃ type, and β is calculated apart."]}, "notes": ["Our DFT code strained the relaxed crystal, in LDA."], "caution": "Some of these results are doubtful; see the notes after them.", "structure": {"cell": {"a": 3.093, "c": 23.885}, "sites": [["Ta", "4e", 0, 0, 0.1574], ["Ta", "4f", "1/3", "2/3", 0.0552], ["Al", "2c", "1/3", "2/3", 0.25], ["C", "2a", 0, 0, 0], ["C", "4f", "1/3", "2/3", 0.6082]], "relaxed_in": "LDA", "starting_structure": "a measured one from the Crystallography Open Database"}, "values": {"bulk_modulus_in_GPa": 259, "shear_modulus_in_GPa": 165, "Young's_modulus_in_GPa": 409}, "notes_on_the_results": {"notes": ["Elastic constants in GPa (atoms relaxed under strains of about 2%, x along a and y in the plane of a and b): C₁₁ = 483, C₁₂ = 165, C₁₃ = 161, C₃₃ = 403, C₄₄ = 191.", "A polycrystal, by Hill's mean: bulk modulus 259 GPa, shear modulus 165 GPa, Young's modulus 409 GPa, Poisson's ratio 0.24.", "A strain moves atoms by up to 0.07 Å, so a constant may depend on the strain's size."]}, "run_times": {"this_calculation": ["Our DFT code, LDA relaxation in a fixed cell for the elastic constants, 5 runs (16 atoms, 1,452 k-points): from 6 s (2 steps) to 79 s (6 steps) on 16 vCPUs, summing to 3.6 min.", "Our DFT code, LDA single point for the elastic constants (16 atoms, 1,452 k-points): 4 s on 16 vCPUs (AMD EPYC).", "Together these used 59 vCPU-minutes."]}}